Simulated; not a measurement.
{"property": "XPS core-level shifts at a defect", "host": "hexagonal La₂O₃", "formula": "La2O3", "space_group": "P-3m1", "defect": "Al on a site of La next to Zr on a site of La", "symbol": "Al_La–Zr_La(+1)", "charge": 1, "series": ["Core-level shifts of Al in hexagonal La₂O₃", "Core-level shifts of Zr in hexagonal La₂O₃", "Core-level shifts of the host's atoms around a guest on a site of La next to Zr on a site of La in hexagonal La₂O₃"], "method": "Every value is calculated by DFT, and not measured, in the plane-wave PAW program VASP 6.6.1. The cell has 120 sites, on a lattice from r²SCAN in our DFT code, with one mean-value k-point, a cutoff of 410 eV and the PAW files Al_GW, La, O and Zr_sv. The start is the lowest state of this charge in an earlier search of many sites, shapes and spins, in r²SCAN and HSE06. Its relaxation is in the meta-GGA r²SCAN, as a closed shell. That state's bonds, charges and core levels are used to choose at most three atoms, within 5.5 Å of the defect. On that structure, r²SCAN, the screened hybrid HSE06 and the GGA PBEsol give each one's binding energy as the difference of two total energies (ΔSCF), without and with a whole core hole. Its electron leaves the cell, the valence electrons relax, and the atoms and the other core electrons are held. The hole has no spin, and there is no spin–orbit coupling. Such an energy holds a constant of the PAW file, so only its shift is given, from a reference in the same supercell. Our own code aligns each cell with the perfect one by its far atoms' core levels, and takes out the potential of a charged defect's images, as Kumagai and Oba's point charges (Phys. Rev. B 89, 195205) in the crystal's calculated static permittivity. Bader charges are from critic2, with the smooth valence density summed in the whole density's basins, so they can differ from all-electron ones. The warm-ups start from neutral atoms' density, which in a charged cell draws a harmless warning from VASP's mixer (BRMIX).", "definitions": "A positive shift is to a higher binding energy. It's that between two peaks of one sample, with one Fermi level, in the limit of few defects. A defect that moves the Fermi level also moves all the peaks together, which isn't counted. A charged defect's own potential is counted, with no screening by free carriers or by a nearby defect of the other sign. The initial-state part is from the Kohn–Sham core level in the ground state, and the screening part is the rest, which is negative where the electrons screen the hole better than at the reference. The final state is the one that an SCF with a closed shell reached, and there are no satellites, widths or intensities. Few atoms lie beside a dilute defect, so a shift doesn't show that its peak could be seen. A small v is a vacancy.", "lab_check": "This method missed its lab check, whose mark was a mean miss of 25%. On 36 shifts of a host's atom with one or two known bonds changed, r²SCAN's mean miss was 0.63 eV, or 56% of the measured shifts' mean size (59% in HSE06 and 52% in PBEsol). Of the 34 that were measured at 0.3 eV or more, it gave 33 the right sign and 1 almost no shift, but it gave the smaller shift of Si–H in silicon the wrong sign. All are lines of O, C, Si, Ge or As, so no metal's line was checked, and none was measured at a lone defect in a bulk crystal. They are of the same bond at a surface, at an interface or in a film, where its strain, screening and charge differ. Our shift was too large in 13 of the 14 where our defect was charged (mostly O–H), and too small in 15 of the 22 where it was neutral. On 6 shifts between two forms of a guest, mostly in heavily doped or implanted samples, r²SCAN's mean miss was 2.55 eV (89%), with every sign right. Most of that miss is from two shifts in SiO₂ between forms of opposite charge, which it made about 2.5 times too large.", "known_error": "In our tests in r²SCAN, a cell about twice as large moved 35 shifts at 16 charged defects by a mean 0.02 eV (1.5% of their mean size) and at most 0.08, and 12 shifts at 6 neutral ones by a mean 0.04 eV (6%) and at most 0.15, at a deep defect in silicon. A cutoff of 600 eV with harder PAW files for the light elements moved 20 shifts by a mean 0.01 eV (0.7%). Like atoms' core levels in the perfect cells differ by up to 0.04 eV, and mostly by under 0.01, so a shift of under 0.1 eV means little. Searching 61 defects again, with three times the random moves, found a lower state at 7 of their 183 stable charges (4%).", "notes": ["In our tests on a few gas molecules, the frozen core of this PAW file for Al put two Al 2p shifts a mean 0.15 eV (12%) off all-electron ΔSCF's in PySCF."], "lines": [{"line": "Al 2p", "atom": "Al1", "which": "the defect's own Al", "neighbours_in_r²SCAN": "4 O at 1.77 to 1.81 Å", "Bader_charge_in_r²SCAN_e": 2.46, "against": "the line of Al_La(0) in the same crystal", "shift_eV": {"r²SCAN": 0.02, "HSE06": 0.03, "PBEsol": 0.02}, "agreement_between_methods": "The three methods agree that it's within 0.1 eV of zero. They span 0.01 eV.", "parts_in_r²SCAN_eV": {"initial_state": 0.01, "screening": 0.01}, "alignment_and_images_included_in_r²SCAN_eV": 0.08, "reference_sites_in_r²SCAN": [{"neighbours": "4 O at 1.79 to 1.82 Å", "Bader_charge_e": 2.45}]}, {"line": "Zr 3d", "atom": "Zr2", "which": "the defect's own Zr", "neighbours_in_r²SCAN": "6 O at 2.11 to 2.22 Å", "Bader_charge_in_r²SCAN_e": 2.61, "against": "the line of Zr_La(+1) in the same crystal", "shift_eV": {"r²SCAN": 0.0, "HSE06": 0.02, "PBEsol": -0.02}, "agreement_between_methods": "The three methods agree that it's within 0.1 eV of zero. They span 0.04 eV.", "parts_in_r²SCAN_eV": {"initial_state": -0.1, "screening": 0.1}, "alignment_and_images_included_in_r²SCAN_eV": -0.11, "reference_sites_in_r²SCAN": [{"neighbours": "6 O at 2.06 to 2.24 Å", "Bader_charge_e": 2.58}]}, {"line": "O 1s", "atom": "O4", "which": "the O whose bonds the defect changes most, or one of several such, which is on or near a site of its own, 1.8 Å from the nearest part of the defect", "neighbours_in_r²SCAN": "1 Al at 1.80 Å, 1 Zr at 2.14 Å and 2 La at 2.47 Å", "Bader_charge_in_r²SCAN_e": -1.49, "against": "the line of O on the same kind of site in the perfect crystal", "shift_eV": {"r²SCAN": 0.88, "HSE06": 0.93, "PBEsol": 0.8}, "shift_from_the_mean_line_of_all_its_sites_eV": {"r²SCAN": 1.01, "HSE06": 1.06, "PBEsol": 0.93}, "agreement_between_methods": "The three methods agree on the sign. They span 0.13 eV, or 15% of their mean size.", "parts_in_r²SCAN_eV": {"initial_state": 0.42, "screening": 0.46}, "alignment_and_images_included_in_r²SCAN_eV": -0.06, "reference_sites_in_r²SCAN": [{"share": 0.33, "neighbours": "6 La at 2.73 Å", "Bader_charge_e": -1.44, "shift_from_the_mean_eV": -0.26}, {"is_this_atom's": true, "share": 0.67, "neighbours": "4 La at 2.37 to 2.45 Å", "Bader_charge_e": -1.36, "shift_from_the_mean_eV": 0.13}]}], "structure_in_r²SCAN": {"shape": "One Al lies 0.67 Å from a 7-fold site of La, with 4 O at 1.77 to 1.81 Å. One Zr lies on a 7-fold site of La, with 6 O at 2.11 to 2.22 Å. Those two atoms are 3.51 Å apart. Of the host's other atoms, these have drawn together: La–O from 3.68 to 2.89 Å.", "largest_force_eV_per_Å": 0.02, "nearest_and_most_shifted_atoms": {"columns": "atom, x, y and z (Å from the defect's middle), Bader charge (e), and initial-state shift (eV; Al 2p, La 3d, O 1s and Zr 3d) from its own site in the perfect crystal, or for one of the defect's own atoms from its reference", "rows": ["Al1 -0.968 -0.550 1.359 +2.46 +0.01", "Zr2 0.968 0.551 -1.359 +2.61 -0.10", "O3 0.438 0.258 2.077 -1.52 -0.10", "O4 -0.702 -0.401 -0.420 -1.49 +0.42", "O5 -2.577 0.277 1.391 -1.52 +0.20", "O6 -1.037 -2.359 1.407 -1.52 +0.24", "O7 2.529 -0.419 -0.328 -1.37 +0.37", "O8 0.907 2.397 -0.330 -1.38 +0.35", "O9 2.522 1.437 -2.513 -1.40 +0.54", "O10 0.930 -1.310 -2.534 -1.41 +0.39", "O11 -0.659 1.458 -2.568 -1.42 +0.42", "La12 -2.899 0.494 -1.125 +2.09 +0.33", "La13 -1.015 -2.744 -1.136 +2.10 +0.39", "O14 -1.238 2.087 3.617 -1.38 -0.32", "O15 1.271 -2.030 3.637 -1.39 -0.28", "O16 -3.379 -1.933 3.560 -1.40 -0.25", "La17 2.792 3.869 -1.043 +2.09 +0.36", "La18 -0.980 3.920 -1.085 +2.09 +0.35"]}, "references": {"Al_La(0)": "One Al lies 0.88 Å from a 7-fold site of La, with 4 O at 1.79 to 1.82 Å.", "Zr_La(+1)": "One Zr lies on a 7-fold site of La, with 6 O at 2.06 to 2.24 Å."}, "primitive_cell_Å": ["3.9352 0.0000 0.0000", "-1.9676 3.4080 0.0000", "0.0000 0.0000 6.1270"], "supercell_matrix": [[2, 4, 0], [2, -2, 0], [-1, -2, -2]], "nearest_image_Å": 13.6}, "run_times": ["r²SCAN relaxation in VASP, with core levels and a triplet's single point, 3 runs (120 atoms): 2,129 to 4,998 s each on 16 vCPUs (AMD EPYC).", "r²SCAN relaxation of the perfect cell in VASP, with core levels (120 atoms): 1,021 s on 16 vCPUs (AMD EPYC).", "r²SCAN single point in VASP, and its Bader charges in critic2, 4 runs (120 atoms): 481 to 2,693 s each on 16 vCPUs (AMD EPYC, Intel Xeon).", "r²SCAN single points without a core hole and with each, in VASP, from a semilocal warm-up, 4 runs (120 atoms): 1,868 to 5,650 s each on 16 vCPUs (AMD EPYC, Intel Xeon).", "HSE06 single point without a core hole, in VASP, from a semilocal warm-up, 4 runs (120 atoms): 1,283 to 1,734 s each on 16 vCPUs (AMD EPYC, Intel Xeon).", "HSE06 single point with a core hole, in VASP, from a semilocal warm-up, 7 runs (120 atoms): 1,027 to 2,494 s each on 16 vCPUs (AMD EPYC, Intel Xeon).", "PBEsol single points without a core hole and with each, in VASP, from a semilocal warm-up, 4 runs (120 atoms): 328 to 1,007 s each on 16 vCPUs (AMD EPYC, Intel Xeon).", "PBEsol single point without a core hole, in VASP, from a semilocal warm-up (120 atoms): 292 s on 16 vCPUs (AMD EPYC)."]}